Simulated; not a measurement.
{"formula": "RbLi6IrO6", "space_group": "R-3m", "property": "altermagnetism and spin splitting", "method": {"name": "r²SCAN", "program": "dft", "known_error": "Its classing of a given order agreed with a second analysis for all 137 antiferromagnets in our tests, so it is as sure as the calculated order and structure."}, "notes": ["These values belong to the calculated collinear order, which may well not be the real one, and another order would have others.", "The values leave out spin–orbit coupling.", "The remaining notes are on the crystal's structure and ground state.", "The magnetic orders were compared without spin–orbit coupling, which is strong on Ir, and can change which is lowest.", "r²SCAN can choose the wrong magnetic order, or give one to a crystal that really has none."], "caution": "The crystal's structure or ground state is in some doubt; see the notes after the results.", "structure": {"cell": {"a": 8.209, "c": 7.169}, "sites": [["Rb", "3a", 0, 0, 0], ["Li", "18g", 0.3388, 0, 0.5], ["Ir", "3b", 0, 0, 0.5], ["O", "18h", 0.1176, 0.8824, 0.6545]], "relaxed_in": "r²SCAN", "starting_structure": "a calculated one, made by putting other elements into a structure from the Materials Project or the Crystallography Open Database and relaxing it with the learned potential PET-OMat"}, "values": {"is_altermagnet": false, "largest_spin_moment_within_a_sphere_μB": 0.89}, "ground_state": {"method": "r²SCAN", "program": "dft", "energy_above_hull_meV_per_atom": 4, "magnetic_order": "antiferromagnetic"}, "notes_on_the_results": {"notes": ["In the calculated order, spins are opposed in 2/3 of the Ir–Ir pairs at 5.31 Å and in 2/3 at 6.73 Å. The real crystal's pattern can be another.", "It isn't an altermagnet, since a translation takes one spin's atoms to the other's, which makes the two spins' bands the same at every k-point. None of the orders that were searched is one.", "The remaining notes are on the crystal's structure and ground state.", "The pattern of the opposed spins is in doubt, since the order that was lowest in rougher runs seems to lack a change of structure by which the ground state gained.", "A distortion to a lower symmetry strains the crystal by up to 1.2% and shifts atoms by up to 0.03 Å, which is averaged out in the structure that is given.", "Without a U, the gap in r²SCAN of a compound with moments on an open d shell can be several times too narrow.", "By the formula's charges, its Ir has four 5d electrons, and in an octahedron spin–orbit coupling usually leaves such an ion with no moment (J = 0). So the real crystal may well have no moments on Ir, and no order of them. In our tests K₂OsBr₆ and Ba₂YIrO₆ kept their moments even with the coupling, though both are really non-magnetic (Warzanowski et al., doi:10.1103/PhysRevB.108.125120, 2023; and Hammerath et al., arXiv:1707.06027, 2017)."]}}